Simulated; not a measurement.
{"material": "amorphous SiO₂/largely crystalline HfO₂ with an oxide layer of 50% B and 50% Dy", "family": "dipole layers between amorphous silica and largely crystalline hafnia", "design": {"dopant": "B", "codopant": "Dy", "share": 50}, "added_cations_1e14_per_cm2": {"B": 3.63, "Dy": 3.63}, "method": "Learned potentials made this structure. NEP89 quenched the two films, and PET-MAD relaxed them, and then, with every mass set to 25 u, melted the middle of the stack at 5000 K, held it at 3200 K for 4.5 ps, cooled it to 1400 K in 9 ps and then to 100 K, and relaxed it. r²SCAN in our DFT code at 500 eV (PAW, Γ point, dipole correction) then relaxed it for up to 12 steps, towards 0.12 eV/Å. Atoms tagged 0 stayed where the potentials put them, and those tagged 2 moved as one body. The undoped stacks' and crystalline oxides' values were calculated beforehand in our DFT code, with the same PAW files. A threshold shift is the vacuum step of a blank, which is the same stack with a layer of HfO₂, less this stack's. The learned potential is poor for open 4f shells, so it melted Y in place of Dy, and only the DFT relaxation tells the two apart. There Dy is trivalent, with its 4f electrons held in the core, so their levels are left out of the gap.", "check_against_measurements": "This method missed its check: for six elements, differences between mean shifts were 0.32 V off, where 0.25 was allowed and predicting no change gives 0.44. That supports a large change's direction, and not its size. The other quantities are unchecked. No measured shift was compared for B. Measured with Dy alone, in other stacks: about −0.25 V from a 1 nm cap, of which an unknown share reached the interface (Van Elshocht et al., Journal of Vacuum Science and Technology B 27, 209, 2009).", "limits": "There is no silicon channel, gate metal or fixed charge, and the layer was put at the interface by hand. The potentials have no explicit long-range electrostatics. PET-MAD's energies favour large dipoles more than r²SCAN's do, so it probably exaggerates differences between layers. The slab's free faces can set its gap. The melt's height is fixed by an assumed volume for each oxide, which the added thickness mostly repeats.", "note": "This is one small glass. Its step scatters from glass to glass by 0.6 to 1.2 V, depending on the layer, so only the mean of many is a prediction. A state's shares are as our DFT code divides it among the atoms, and another division would give other shares.", "caution": "Some of these results are doubtful; see the notes after them.", "zero_of_the_shifts": "The blank only adds HfO₂ to HfO₂, which should shift nothing, yet its vacuum step lies 0.26 ± 0.05 V from that of the stack with no layer, for an unknown cause. So the zero of these shifts is unsure by about that much, and those from the blank were mostly more negative than the measured ones.", "threshold_shift_of_all_cells_V": {"mean": -0.361, "standard_error": 0.077, "cells": 128, "mean_from_the_stack_with_no_layer": -0.097}, "r2SCAN": {"vacuum_step_hafnia_less_silica_eV": -1.228, "slab_gap_eV": 4.163, "highest_filled_state_shares": {"O": 0.94, "Si": 0.0, "Hf": 0.05, "Dy": 0.01, "B": 0.0}, "lowest_empty_state_shares": {"O": 0.39, "Si": 0.0, "Hf": 0.6, "Dy": 0.0, "B": 0.0}, "threshold_shift_V": -0.161, "largest_force_left_eV_per_angstrom": 0.536, "dopants": {"B": {"effective_coordination_number": 2.7, "oxygen_bond_angstrom": 1.341, "share_of_its_oxygens_on_Si": 0.33, "share_of_its_oxygens_on_Hf": 0.22}, "Dy": {"effective_coordination_number": 5.38, "oxygen_bond_angstrom": 2.235, "share_of_its_oxygens_on_Si": 0.33, "share_of_its_oxygens_on_Hf": 0.67}}, "Si_O_Si_bridges": 44, "oxygens_on_one_Si": 8, "O_O_bonds": 0}, "structure_from_the_learned_potentials": {"cell_angstrom": [10.5, 10.5, 29.0], "elements": "O O O Si O O Si Si O O O O O O Si O O Si Si O O O Si O O Si Si Si Si O O O Si Si O O O O O O O O O Si O Si O O O O O O Si Si Si O Si O Si O Si O O Si O Si Si O O O O O O O Hf O O O Hf O O O Hf O O O O Hf Hf Hf O Hf Hf Hf O Hf Hf O Hf O Hf Hf O O O Hf Hf O O O O O Hf O O O Hf O O O Hf Hf O Hf O Hf Hf O O O O O O O O O Hf O O O O O O O Dy O O O B Dy Dy B Dy B O O O O O B O O O O", "tags": "00101011101100111000011000001111010101111000110011001100011111110000110021212221121112122211212111211121221221111212221222212111111222112222121211111111111111111111", "positions_angstrom": [[1.993, 1.491, 8.947], [4.124, 2.274, 7.55], [1.594, 9.624, 12.162], [9.264, 4.665, 6.025], [8.434, 9.009, 10.119], [5.684, 2.677, 5.518], [4.91, 9.866, 9.606], [3.073, 3.078, 11.497], [8.142, 1.114, 10.251], [8.797, 4.752, 7.58], [7.152, 7.979, 12.166], [1.074, 5.746, 9.747], [2.145, 7.383, 8.01], [10.11, 0.345, 8.702], [6.604, 5.225, 10.647], [9.804, 8.481, 12.576], [3.498, 3.293, 9.933], [0.971, 0.713, 7.939], [4.201, 2.12, 5.944], [4.209, 0.537, 5.582], [8.827, 8.846, 6.035], [5.389, 1.066, 14.995], [8.661, 10.414, 9.284], [0.707, 1.694, 6.656], [6.186, 9.282, 6.014], [2.077, 8.446, 6.777], [9.853, 7.606, 6.345], [4.667, 9.713, 6.403], [6.522, 1.937, 14.253], [4.088, 9.809, 12.894], [7.48, 4.417, 11.74], [6.504, 4.384, 9.257], [0.854, 7.152, 8.974], [8.978, 3.843, 11.41], [7.365, 2.613, 7.649], [4.194, 3.669, 12.533], [4.688, 10.034, 7.991], [3.454, 9.873, 10.317], [1.368, 6.836, 12.157], [0.621, 8.263, 10.151], [2.81, 1.514, 11.852], [10.065, 7.369, 7.971], [2.804, 2.816, 5.371], [7.881, 3.848, 8.567], [5.751, 0.469, 10.482], [7.022, 0.884, 11.425], [1.689, 9.894, 7.382], [1.978, 3.761, 7.648], [9.947, 5.126, 11.711], [7.399, 6.528, 10.1], [3.549, 8.567, 6.102], [7.71, 10.076, 8.038], [3.029, 10.36, 11.832], [0.976, 5.447, 11.35], [2.926, 2.761, 8.517], [8.186, 3.61, 5.352], [1.425, 3.113, 6.263], [5.762, 8.5, 9.868], [8.285, 8.894, 12.924], [7.798, 10.344, 12.396], [7.172, 8.053, 10.516], [9.385, 2.665, 12.396], [6.442, 1.867, 12.575], [0.726, 8.319, 11.776], [9.304, 6.249, 5.609], [7.235, 2.443, 6.027], [7.643, 9.903, 6.428], [7.726, 0.898, 5.736], [8.931, 3.562, 9.793], [1.834, 4.127, 11.746], [0.268, 4.088, 5.692], [0.856, 7.983, 5.794], [8.279, 4.77, 23.595], [4.192, 10.074, 18.01], [1.735, 3.018, 23.219], [9.254, 3.092, 17.91], [8.277, 1.271, 23.591], [0.263, 10.019, 21.834], [9.65, 8.268, 22.12], [6.81, 1.202, 19.661], [7.858, 8.951, 14.485], [0.261, 3.02, 21.832], [5.375, 8.333, 18.019], [9.29, 10.078, 18.118], [9.464, 4.744, 19.972], [2.986, 10.026, 21.636], [9.335, 8.251, 19.947], [1.736, 10.019, 23.221], [1.736, 6.517, 23.215], [6.986, 6.518, 23.223], [5.138, 5.406, 13.855], [2.879, 2.877, 19.53], [4.402, 8.27, 22.118], [2.719, 9.977, 19.459], [3.03, 8.271, 23.587], [7.969, 10.035, 19.566], [7.832, 6.577, 19.51], [1.426, 3.02, 14.821], [6.982, 3.018, 23.22], [1.18, 6.366, 18.27], [7.99, 2.958, 19.488], [10.293, 4.818, 18.175], [0.587, 1.27, 23.647], [9.108, 6.473, 17.99], [3.03, 4.768, 23.586], [9.649, 1.269, 22.12], [0.087, 8.246, 18.228], [5.838, 8.272, 23.648], [5.512, 3.018, 21.83], [4.165, 8.226, 19.859], [1.73, 1.236, 19.702], [3.874, 6.645, 17.797], [5.412, 1.25, 18.195], [2.988, 6.52, 21.632], [4.107, 2.872, 17.956], [5.514, 6.52, 21.833], [4.397, 1.268, 22.12], [0.589, 4.771, 23.645], [9.446, 4.536, 15.475], [8.237, 10.019, 21.636], [6.985, 10.019, 23.22], [9.648, 4.769, 22.12], [8.28, 8.269, 23.593], [5.417, 4.65, 18.217], [0.589, 8.266, 23.646], [2.787, 6.687, 19.506], [8.754, 9.988, 16.123], [7.231, 5.694, 15.104], [5.219, 5.518, 11.445], [4.243, 1.262, 19.959], [6.854, 4.719, 19.745], [8.236, 6.519, 21.637], [0.264, 6.518, 21.826], [5.838, 4.769, 23.644], [9.338, 1.331, 20.003], [1.358, 3.546, 18.419], [4.401, 4.768, 22.116], [5.836, 1.268, 23.646], [2.983, 3.014, 21.633], [3.028, 1.27, 23.596], [3.929, 4.795, 19.845], [8.234, 3.022, 21.636], [6.791, 8.39, 19.587], [5.516, 10.02, 21.827], [0.219, 1.333, 18.126], [10.171, 0.854, 15.951], [1.375, 9.834, 17.95], [6.37, 6.488, 18.043], [5.983, 4.74, 14.929], [5.563, 9.556, 14.362], [3.875, 6.426, 15.633], [8.354, 5.147, 15.298], [9.784, 2.411, 14.477], [4.87, 4.849, 12.606], [1.611, 8.277, 19.855], [6.78, 10.046, 17.494], [6.523, 3.505, 14.579], [4.979, 8.24, 15.935], [9.936, 8.461, 16.328], [1.72, 4.22, 15.008], [1.958, 5.437, 15.221], [5.217, 4.831, 16.137], [6.582, 2.991, 17.918], [7.922, 1.302, 14.812]]}, "structure_after_r2SCAN": {"cell_angstrom": [10.5, 10.5, 29.0], "elements": "O O O Si O O Si Si O O O O O O Si O O Si Si O O O Si O O Si Si Si Si O O O Si Si O O O O O O O O O Si O Si O O O O O O Si Si Si O Si O Si O Si O O Si O Si Si O O O O O O O Hf O O O Hf O O O Hf O O O O Hf Hf Hf O Hf Hf Hf O Hf Hf O Hf O Hf Hf O O O Hf Hf O O O O O Hf O O O Hf O O O Hf Hf O Hf O Hf Hf O O O O O O O O O Hf O O O O O O O Dy O O O B Dy Dy B Dy B O O O O O B O O O O", "tags": "00101011101100111000011000001111010101111000110011001100011111110000110021212221121112122211212111211121221221111212221222212111111222112222121211111111111111111111", "positions_angstrom": [[1.993, 1.491, 8.947], [4.124, 2.274, 7.55], [1.72, 9.631, 12.204], [9.264, 4.665, 6.025], [8.515, 8.962, 10.037], [5.684, 2.677, 5.518], [4.885, 9.996, 9.596], [3.033, 3.171, 11.475], [8.151, 1.029, 10.329], [8.797, 4.752, 7.58], [7.41, 7.641, 11.935], [1.027, 5.758, 9.756], [2.145, 7.383, 8.01], [10.11, 0.345, 8.702], [6.494, 5.328, 10.386], [9.815, 8.774, 12.406], [3.456, 3.357, 9.915], [0.971, 0.713, 7.939], [4.201, 2.12, 5.944], [4.209, 0.537, 5.582], [8.827, 8.846, 6.035], [5.503, 1.59, 15.155], [8.675, 10.403, 9.277], [0.707, 1.694, 6.656], [6.186, 9.282, 6.014], [2.077, 8.446, 6.777], [9.853, 7.606, 6.345], [4.667, 9.713, 6.403], [6.622, 2.186, 14.121], [4.23, 10.143, 12.919], [7.379, 4.647, 11.559], [6.443, 4.345, 9.118], [0.854, 7.152, 8.974], [8.864, 3.977, 11.405], [7.365, 2.613, 7.649], [4.202, 3.783, 12.459], [4.688, 10.034, 7.991], [3.467, 9.95, 10.358], [1.295, 6.91, 12.154], [0.711, 8.326, 10.106], [2.757, 1.621, 11.838], [10.065, 7.369, 7.971], [2.804, 2.816, 5.371], [7.881, 3.848, 8.567], [5.637, 0.785, 10.268], [6.858, 0.915, 11.33], [1.689, 9.894, 7.382], [1.978, 3.761, 7.648], [9.874, 5.229, 11.697], [7.198, 6.6, 9.665], [3.549, 8.567, 6.102], [7.71, 10.076, 8.038], [3.078, 10.488, 11.866], [0.916, 5.514, 11.364], [2.926, 2.761, 8.517], [8.186, 3.61, 5.352], [1.425, 3.113, 6.263], [5.81, 8.722, 9.995], [8.227, 8.817, 12.694], [7.23, 10.1, 12.24], [7.216, 8.038, 10.355], [9.2, 2.83, 12.433], [6.355, 1.936, 12.499], [0.769, 8.424, 11.73], [9.304, 6.249, 5.609], [7.235, 2.443, 6.027], [7.643, 9.903, 6.428], [7.726, 0.898, 5.736], [8.882, 3.564, 9.815], [1.794, 4.21, 11.765], [0.268, 4.088, 5.692], [0.856, 7.983, 5.794], [8.523, 4.932, 22.958], [4.48, 10.257, 17.358], [1.978, 3.179, 22.582], [9.472, 3.233, 17.124], [8.52, 1.433, 22.954], [0.507, 10.18, 21.197], [9.893, 8.43, 21.483], [7.055, 1.358, 18.867], [7.913, 8.883, 14.259], [0.505, 3.182, 21.195], [5.642, 8.479, 17.448], [9.568, 10.165, 17.56], [9.682, 4.867, 19.285], [3.23, 10.187, 20.999], [9.6, 8.389, 19.364], [1.979, 10.18, 22.584], [1.979, 6.679, 22.578], [7.23, 6.68, 22.586], [5.533, 5.508, 13.422], [3.102, 3.041, 18.919], [4.645, 8.432, 21.48], [3.008, 10.165, 18.814], [3.273, 8.432, 22.95], [8.19, 10.207, 18.957], [8.099, 6.745, 18.915], [1.287, 3.168, 14.64], [7.226, 3.179, 22.583], [1.432, 6.501, 17.682], [8.237, 3.132, 18.816], [10.547, 5.0, 17.479], [0.83, 1.431, 23.01], [9.356, 6.69, 17.396], [3.273, 4.929, 22.948], [9.893, 1.43, 21.483], [0.38, 8.402, 17.662], [6.082, 8.434, 23.01], [5.755, 3.179, 21.192], [4.415, 8.388, 19.231], [1.977, 1.388, 19.105], [4.146, 6.713, 17.221], [5.608, 1.506, 17.399], [3.232, 6.682, 20.994], [4.323, 3.115, 17.345], [5.758, 6.682, 21.196], [4.64, 1.429, 21.483], [0.832, 4.933, 23.008], [9.822, 5.152, 15.239], [8.481, 10.18, 20.999], [7.228, 10.18, 22.582], [9.891, 4.931, 21.483], [8.523, 8.43, 22.956], [5.646, 4.862, 17.691], [0.832, 8.428, 23.009], [3.036, 6.84, 18.897], [9.023, 10.022, 15.612], [7.54, 6.029, 14.69], [5.056, 5.557, 11.096], [4.484, 1.449, 19.295], [7.091, 4.88, 19.176], [8.48, 6.68, 21.0], [0.507, 6.68, 21.188], [6.081, 4.93, 23.007], [9.569, 1.518, 19.35], [1.547, 3.694, 17.849], [4.644, 4.93, 21.478], [6.079, 1.43, 23.009], [3.226, 3.176, 20.995], [3.272, 1.432, 22.958], [4.15, 4.959, 19.277], [8.477, 3.184, 20.998], [7.049, 8.566, 19.019], [5.759, 10.181, 21.19], [0.472, 1.477, 17.533], [10.292, 1.014, 15.429], [1.657, 10.019, 17.331], [6.649, 6.666, 17.476], [6.391, 4.976, 14.523], [5.828, 9.991, 14.317], [4.143, 6.553, 15.053], [8.713, 5.748, 15.072], [9.562, 2.786, 14.558], [4.953, 4.914, 12.319], [1.884, 8.453, 19.224], [7.046, 10.059, 16.771], [7.086, 3.726, 14.321], [5.173, 8.351, 15.419], [10.309, 8.569, 15.736], [1.814, 4.299, 14.628], [2.286, 5.467, 14.683], [5.548, 5.027, 15.65], [6.832, 3.234, 17.286], [7.896, 1.23, 14.489]]}, "notes_on_the_results": {"known_limit": "Where our DFT code holds a lanthanide's 4f shell in the core, it uses pslibrary's PAW files with an added f projector. That projector was set by agreement with VASP, so a repeat in VASP isn't wholly independent. "}, "run_times": ["melt and quench of 2 cells with the learned potential PET-MAD, 64 runs (164 atoms): 2,063 to 5,415 s each on 4 vCPUs (AMD EPYC, Intel Xeon).", "r²SCAN relaxation in our DFT code, 128 runs (164 atoms): 121 to 945 s each on 16 vCPUs (AMD EPYC, Intel Xeon).", "HSE06 single point in our DFT code, 4 runs (164 atoms): 488 to 1,310 s each on 16 vCPUs (AMD EPYC, Intel Xeon)."]}